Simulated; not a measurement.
{"formula": "Rb2PbSnCl6", "space_group": "P2_1/c", "property": "relaxed structure and formation energy", "method": {"name": "r²SCAN+rVV10", "program": "dft"}, "notes": ["A learned potential took the relaxation's first steps, and DFT finished it. No distortion of lower symmetry was looked for, except any that an order of spins or orbitals brings, so the crystal may be unstable against one.", "The values with spin–orbit coupling rest on a further run, with no atom moved. All the others leave it out. In our tests on four compounds of Pb, formation energies lay 0.12 eV per atom below measured enthalpies on average without the coupling, and 0.03 below with it.", "The hull is built from a list of measured and predicted phases of these elements, in the same method. Most of those were relaxed by a learned potential and then loosely by DFT, which in a few left the potential's cell as it was.", "Without spin–orbit coupling, which lowers free atoms of Tl, Pb, Bi and Po, the cohesive energy is too high.", "A label such as Cl1 counts that element's sites, in the structure's order.", "The formation energy is relative to bcc Rb, fcc Pb, grey Sn and Cl₂ molecules.", "Our list of phases has no other structure of this formula, so none was compared.", "Without spin–orbit coupling, the gap in r²SCAN+rVV10 of a halide of Tl or Pb is typically about 10% too narrow.", "With spin–orbit coupling a gap in r²SCAN+rVV10 is usually too narrow, so it needn't be nearer the real one than the gap without."], "structure": {"cell": {"a": 7.365, "b": 7.983, "c": 13.099, "beta": 124.07}, "sites": [["Rb", "4e", 0.28, 0.0811, 0.7503], ["Pb", "2a", 0, 0, 0], ["Sn", "2d", 0.5, 0, 0.5], ["Cl", "4e", 0.1502, 0.0271, 0.2529], ["Cl", "4e", 0.2393, 0.6923, 0.0512], ["Cl", "4e", 0.3691, 0.1971, 0.0519]], "relaxed_in": "r²SCAN+rVV10", "before_relaxation": {"source": "a calculated one from the Alexandria database", "space_group": "P2_1/c", "cell": {"a": 7.669, "b": 8.034, "c": 13.429, "beta": 124.7}, "sites": [["Rb", "4e", 0.2723, 0.0664, 0.7503], ["Pb", "2a", 0, 0, 0], ["Sn", "2d", 0.5, 0, 0.5], ["Cl", "4e", 0.1542, 0.0303, 0.2527], ["Cl", "4e", 0.2528, 0.7012, 0.0507], ["Cl", "4e", 0.3543, 0.206, 0.0513]]}}, "values": {"formation_energy_eV_per_atom": -1.724, "energy_above_hull_meV_per_atom": 32, "cohesive_energy_eV_per_atom": 3.33, "band_gap_eV": 2.23, "gap_is_direct": true, "least_direct_gap_eV": 2.23, "density_g_per_cm3": 3.69, "volume_Å3_per_atom": 31.89, "magnetic_order": "none", "formation_energy_with_spin_orbit_eV_per_atom": -1.69, "band_gap_with_spin_orbit_eV": 1.56, "least_direct_gap_with_spin_orbit_eV": 1.56, "dimensions_of_bonding": 3, "is_polar": false, "nearest_neighbours_Å": {"Sn–Cl": 2.8, "Pb–Cl": 2.85, "Rb–Cl": 3.26}, "neighbours": {"Rb": "8 Cl at 3.26 to 3.75 Å [1 more Cl at 4.31 Å]", "Pb": "6 Cl (2 at 2.85 and 4 at 2.87 Å) [PbCl₆ octahedron]", "Sn": "6 Cl (2 at 2.80 and 4 at 2.82 Å) [SnCl₆ octahedron]", "Cl1": "1 Sn at 2.80 Å, 1 Pb at 2.85 Å (Sn–Cl–Pb 148°) and 2 Rb at 3.26 and 3.28 Å", "Cl2": "1 Sn at 2.82 Å, 1 Pb at 2.87 Å (Sn–Cl–Pb 145°) and 3 Rb (1 at 3.28, 1 at 3.50 and 1 at 3.75 Å)", "Cl3": "1 Sn at 2.82 Å, 1 Pb at 2.87 Å (Sn–Cl–Pb 145°) and 3 Rb (1 at 3.29, 1 at 3.50 and 1 at 3.74 Å)"}, "lowest_mixture_of_other_formulas": [{"formula": "RbPb2Cl5", "space_group": "P2_1/c", "share_of_atoms": 0.4, "formation_energy_eV_per_atom": -1.698, "structure_is_by_analogy": true}, {"formula": "RbSnCl3", "space_group": "P2_1/c", "share_of_atoms": 0.375, "formation_energy_eV_per_atom": -1.691, "structure_is_by_analogy": true}, {"formula": "Rb3SnCl5", "space_group": "Pnma", "share_of_atoms": 0.225, "formation_energy_eV_per_atom": -1.968, "structure_is_by_analogy": true}], "energy_above_that_mixture_meV_per_atom": 32}, "notes_on_the_results": {"notes": ["Through its 6 Cl, Pb shares corners with 6 Sn. Through its 6 Cl, Sn shares corners with 6 Pb. That count leaves out Rb.", "No moments survive from a start with parallel spins.", "The band gap is direct, at Γ."], "on_the_method": {"known_error": "On compounds with a large volume per atom in our tests, it missed measured formation enthalpies by 0.06 eV per atom and volumes by 1.7% on average. Its competing phases and elements may have used any of our builds. Put on one zero, their energies agreed within 0.13 meV per atom in nine of ten, but about one magnetic run in fifty ended in another state."}}, "run_times": {"relaxation_and_ground_state": ["The learned potential PET-MAD, first guess at the structure, which DFT may not use (20 atoms): 13 s on 4 vCPUs (AMD EPYC).", "r²SCAN+rVV10 single point, 2 runs (20 atoms): 7 s (18 k-points, spin-polarised) and 9 s (72 k-points) on 16 vCPUs (AMD EPYC).", "r²SCAN+rVV10 single point (20 atoms, 12 k-points): 18 s on 4 vCPUs (Intel Xeon).", "r²SCAN+rVV10 relaxation (20 atoms, 18 k-points, 5 steps): 8 s on 16 vCPUs (AMD EPYC).", "r²SCAN+rVV10 single point with band energies, 2 runs (20 atoms, 18 k-points): 5 s (bands at 5 k-points) and 10 s (bands at 68 k-points) on 16 vCPUs (AMD EPYC).", "r²SCAN+rVV10+SOC single point with band energies, 2 runs (20 atoms, 12 k-points): 13 s (bands at 10 k-points) and 17 s (with a search for the band edges over many further k-points) on 16 vCPUs (AMD EPYC).", "Together these used 20 vCPU-minutes."]}}